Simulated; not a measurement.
{"formula": "HfTa6Mo2", "space_group": "C2/m", "property": "electric field gradients and quadrupole couplings", "method": {"name": "r²SCAN", "program": "dft", "known_error": "In our tests on 74 crystals, 83 quadrupole couplings of various elements lay typically 10% from the measured ones, and within 25% four times in five, though small ones can be far off."}, "notes": ["The gradients are for atoms at rest. Vzz is the tensor's principal value of largest size. A coupling is the size of eQVzz/h, for the isotope's tabulated quadrupole moment Q (Stone, IAEA, INDC(NDS)-0833, 2021). A site's number counts its element's sites in the structure's order.", "Spin–orbit coupling is left out, which can move the gradients at and beside Hf and Ta. In our tests it moved some heavy elements' by next to nothing, and Bi's in Bi₂Se₃ by over half."], "caution": "Some of these results are doubtful; see the notes after them.", "values": {"sites": {"Hf": {"Vzz_1e21_V_per_m2": 10.8, "asymmetry": 0.58, "Vzz_axis": "along b", "isotope": "177Hf", "quadrupole_coupling_size_MHz": 878, "highest_NQR_line_MHz": 182}, "Ta1": {"Vzz_1e21_V_per_m2": 3.37, "asymmetry": 0.84, "isotope": "181Ta", "quadrupole_coupling_size_MHz": 258, "highest_NQR_line_MHz": 51.2}, "Ta2": {"Vzz_1e21_V_per_m2": 5.92, "asymmetry": 0.01, "isotope": "181Ta", "quadrupole_coupling_size_MHz": 454, "highest_NQR_line_MHz": 97.2}, "Ta3": {"Vzz_1e21_V_per_m2": -3.47, "asymmetry": 0.17, "isotope": "181Ta", "quadrupole_coupling_size_MHz": 266, "highest_NQR_line_MHz": 56.8}, "Mo": {"Vzz_1e21_V_per_m2": -3.4, "asymmetry": 0.52, "isotope": "95Mo", "quadrupole_coupling_size_MHz": 1.81, "highest_NQR_line_MHz": 0.518}}}, "structure": {"cell": {"a": 10.448, "b": 3.252, "c": 9.979, "beta": 108.66}, "sites": [["Hf", "2a", 0, 0, 0], ["Ta", "4i", 0.0091, 0, 0.3324], ["Ta", "4i", 0.3212, 0, 0.1196], ["Ta", "4i", 0.3309, 0, 0.4357], ["Mo", "4i", 0.3311, 0, 0.7718]], "relaxed_in": "r²SCAN", "starting_structure": "a calculated one from the Alexandria database"}, "ground_state": {"method": "r²SCAN", "program": "dft", "energy_above_hull_meV_per_atom": 27, "magnetic_order": "none"}, "notes_on_the_results": {"notes": ["At Ta1, Ta2, Ta3 and Mo, a coarser mesh of k-points may change the gradient by up to a quarter, or by 0.04 × 10²¹ V/m² where it is small.", "Where the asymmetry is near 1, Vzz's sign and axis say little."]}, "run_times": {"this_property": ["r²SCAN single point with electric field gradients, 2 runs (9 atoms): 16 s (1,200 k-points) and 28 s (2,625 k-points) on 16 vCPUs (AMD EPYC)."]}}